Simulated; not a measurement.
{"material": "amorphous SiO₂/largely crystalline HfO₂ with an oxide layer of 50% Lu and 50% P", "family": "dipole layers between amorphous silica and largely crystalline hafnia", "design": {"dopant": "P", "codopant": "Lu", "share": 50}, "added_cations_1e14_per_cm2": {"Lu": 3.63, "P": 3.63}, "method": "Learned potentials made this structure. NEP89 quenched the two films, and PET-MAD relaxed them, and then, with every mass set to 25 u, melted the middle of the stack at 5000 K, held it at 3200 K for 4.5 ps, cooled it to 1400 K in 9 ps and then to 100 K, and relaxed it. r²SCAN at 500 eV (PAW, Γ point, dipole correction) then relaxed it for up to 12 steps, towards 0.12 eV/Å. Atoms tagged 0 stayed where the potentials put them, and those tagged 2 moved as one body. The undoped stacks' and crystalline oxides' values were calculated beforehand in the DFT code, with the same PAW files. A threshold shift is the vacuum step of a blank, which is the same stack with a layer of HfO₂, less this stack's. In trials with P alone, no chain of bonds joined the silica to the hafnia in 3 of 16 cells. The shift of such a cell is that of two separate faces with the oxide between them, and not of a bonded gate stack.", "check_against_measurements": "This method missed its check: for six elements, differences between mean shifts were 0.32 V off, where 0.25 was allowed and predicting no change gives 0.44. That supports a large change's direction, and not its size. The other quantities are unchecked. No measured shift was compared for Lu. No measured shift was compared for P.", "limits": "There is no silicon channel, gate metal or fixed charge, and the layer was put at the interface by hand. The potentials have no explicit long-range electrostatics. PET-MAD's energies favour large dipoles more than r²SCAN's do, so it probably exaggerates differences between layers. The slab's free faces can set its gap. The melt's height is fixed by an assumed volume for each oxide, which the added thickness mostly repeats.", "note": "This is one small glass. Its step scatters from glass to glass by 0.6 to 1.2 V, depending on the layer, so only the mean of many is a prediction. A state's shares are as the DFT code divides it among the atoms, and another division would give other shares.", "zero_of_the_shifts": "The blank only adds HfO₂ to HfO₂, which should shift nothing, yet its vacuum step lies 0.26 ± 0.05 V from that of the stack with no layer, for an unknown cause. So the zero of these shifts is unsure by about that much, and those from the blank were mostly more negative than the measured ones.", "threshold_shift_of_all_cells_V": {"mean": -0.295, "standard_error": 0.094, "cells": 126, "mean_from_the_stack_with_no_layer": -0.034}, "left_out_of_the_mean_because": "the gap was under 0.2 eV", "r2SCAN": {"vacuum_step_hafnia_less_silica_eV": -1.244, "slab_gap_eV": 0.026, "highest_filled_state_shares": {"Si": 0.02, "O": 0.91, "Hf": 0.02, "Lu": 0.05, "P": 0.0}, "lowest_empty_state_shares": {"Si": 0.01, "O": 0.93, "Hf": 0.04, "Lu": 0.03, "P": 0.0}, "threshold_shift_V": 0.282, "largest_force_left_eV_per_angstrom": 0.048, "dopants": {"Lu": {"effective_coordination_number": 4.81, "oxygen_bond_angstrom": 2.173, "share_of_its_oxygens_on_Si": 0.59, "share_of_its_oxygens_on_Hf": 0.35}, "P": {"effective_coordination_number": 3.71, "oxygen_bond_angstrom": 1.539, "share_of_its_oxygens_on_Si": 0.13, "share_of_its_oxygens_on_Hf": 0.73}}, "Si_O_Si_bridges": 40, "oxygens_on_one_Si": 15, "O_O_bonds": 0}, "structure_from_the_learned_potentials": {"cell_angstrom": [10.5, 10.5, 30.0], "elements": "Si O Si O O Si Si O Si O O O O Si O Si O O O O Si O Si O O Si Si Si O O O O Si O O Si O O O Si O O O Si O Si O O O O O O O Si Si O O O O O O O Si Si Si O Si O O Si O O Hf Hf Hf Hf Hf O O O Hf Hf O Hf Hf O O O O O O Hf O O O O O O Hf Hf O Hf O O O O O O Hf O O O Hf O Hf O Hf Hf O O O O O Hf O Hf O O O O O Hf Hf O Hf Hf O O O O O O O O O O Lu O O P Lu O O Lu O O O O P P O O O Lu O O P O", "tags": "111100101001000000000101111000010101001010100010101100110001111111110011222122222111221121121212111112121112121222121121221212121221122121112122111111111111111111111111", "positions_angstrom": [[7.697, 5.037, 9.141], [3.863, 9.31, 11.789], [6.974, 8.619, 14.439], [1.919, 1.127, 12.6], [0.617, 8.298, 5.884], [5.634, 7.336, 8.565], [4.731, 2.69, 11.353], [6.863, 6.361, 9.014], [0.679, 0.305, 11.983], [8.092, 10.269, 7.961], [0.619, 5.64, 6.02], [4.872, 7.869, 9.858], [3.835, 1.949, 5.394], [0.667, 4.243, 6.85], [4.625, 6.351, 7.739], [8.202, 0.136, 6.366], [4.425, 3.103, 7.636], [7.179, 9.641, 5.554], [0.771, 4.534, 8.448], [8.822, 2.155, 8.595], [4.677, 1.736, 8.474], [8.698, 3.202, 11.274], [8.435, 2.931, 7.228], [2.289, 8.481, 9.875], [7.89, 9.013, 13.089], [3.018, 5.163, 11.371], [1.43, 0.277, 15.494], [1.352, 7.004, 6.48], [7.817, 1.752, 6.243], [5.42, 7.312, 5.393], [9.778, 3.491, 6.528], [10.048, 8.362, 9.723], [3.579, 0.453, 6.037], [5.687, 9.613, 14.315], [2.006, 3.444, 6.417], [3.574, 8.101, 10.844], [9.753, 10.49, 5.886], [1.272, 7.04, 8.114], [3.299, 6.732, 11.712], [5.799, 8.831, 5.959], [0.665, 9.941, 16.659], [2.869, 7.014, 5.932], [4.616, 1.77, 12.608], [7.788, 0.97, 9.009], [6.238, 1.427, 8.798], [0.658, 9.84, 6.382], [9.119, 5.77, 9.425], [2.009, 0.063, 5.827], [0.755, 6.227, 10.536], [0.725, 9.852, 7.991], [8.076, 0.69, 10.584], [10.077, 1.486, 12.22], [3.978, 0.544, 7.615], [3.627, 3.347, 6.24], [9.365, 8.351, 12.959], [0.866, 0.068, 10.402], [5.976, 8.555, 7.552], [4.214, 4.76, 5.641], [7.401, 4.099, 7.751], [1.851, 4.378, 12.175], [2.179, 9.856, 14.463], [4.108, 2.035, 9.971], [9.81, 6.908, 10.387], [1.481, 5.78, 9.175], [8.497, 1.641, 11.868], [4.328, 4.246, 11.568], [0.908, 9.248, 9.482], [9.187, 7.137, 11.842], [4.566, 9.791, 5.476], [4.319, 6.324, 6.136], [7.364, 4.955, 12.451], [2.883, 5.235, 9.71], [6.872, 4.408, 23.076], [9.459, 2.654, 24.174], [4.208, 9.657, 24.167], [10.293, 2.613, 20.322], [9.461, 9.654, 24.172], [8.312, 0.908, 24.6], [5.462, 6.155, 22.591], [2.741, 6.157, 22.787], [1.625, 4.408, 23.078], [4.876, 5.773, 20.641], [4.477, 4.676, 16.71], [10.377, 6.096, 20.551], [9.458, 6.153, 24.174], [5.503, 4.41, 24.55], [5.961, 3.062, 19.37], [9.24, 4.387, 20.735], [0.252, 7.91, 24.54], [3.888, 4.359, 21.468], [2.579, 3.276, 14.784], [1.625, 7.908, 23.07], [9.692, 7.605, 14.336], [8.311, 4.408, 24.602], [9.138, 5.72, 18.614], [0.252, 4.403, 24.548], [9.028, 9.38, 18.519], [3.35, 9.72, 18.473], [1.213, 2.967, 13.454], [1.948, 0.655, 18.389], [1.292, 4.182, 20.724], [6.874, 7.902, 23.072], [0.1, 1.728, 18.241], [2.738, 2.66, 22.79], [1.284, 7.704, 20.941], [2.546, 1.042, 16.423], [8.318, 4.237, 16.141], [0.214, 2.65, 22.592], [3.687, 2.781, 16.315], [7.993, 6.153, 22.78], [4.07, 7.556, 20.429], [5.459, 2.666, 22.591], [6.875, 0.907, 23.072], [2.738, 9.658, 22.779], [2.672, 8.061, 19.169], [5.501, 0.909, 24.539], [8.507, 0.807, 18.439], [3.084, 3.057, 20.231], [8.312, 7.9, 24.6], [6.735, 4.951, 20.967], [7.987, 2.659, 22.786], [3.062, 7.911, 24.597], [1.664, 1.534, 20.47], [4.209, 2.659, 24.177], [9.09, 7.572, 20.716], [1.622, 0.907, 23.073], [1.074, 9.509, 19.297], [3.062, 0.906, 24.598], [0.405, 4.343, 17.365], [0.21, 9.658, 22.586], [5.502, 7.908, 24.543], [10.051, 9.288, 20.467], [9.795, 2.959, 16.198], [3.061, 4.411, 24.607], [4.21, 6.158, 24.176], [7.578, 4.429, 19.302], [5.461, 9.653, 22.584], [6.441, 0.768, 18.592], [7.781, 9.438, 15.65], [8.572, 2.772, 19.04], [0.217, 6.153, 22.593], [10.065, 6.562, 16.48], [0.252, 0.902, 24.546], [7.984, 9.655, 22.79], [0.909, 6.474, 18.646], [9.447, 0.732, 20.477], [9.554, 8.655, 16.451], [0.446, 1.5, 14.985], [6.345, 2.982, 11.02], [7.418, 4.093, 11.229], [8.524, 5.591, 14.502], [3.582, 4.976, 19.083], [0.022, 9.424, 12.554], [3.895, 10.474, 13.419], [5.808, 5.761, 18.596], [4.406, 1.383, 20.197], [5.182, 1.836, 15.631], [2.965, 2.549, 18.279], [10.403, 5.74, 17.695], [5.877, 1.562, 19.814], [7.649, 1.558, 13.188], [10.152, 3.885, 14.353], [6.978, 7.05, 14.726], [6.913, 0.918, 15.031], [6.804, 1.125, 20.942], [8.471, 1.415, 16.509], [4.39, 5.608, 17.893], [3.728, 6.952, 17.634]]}, "structure_after_r2SCAN": {"cell_angstrom": [10.5, 10.5, 30.0], "elements": "Si O Si O O Si Si O Si O O O O Si O Si O O O O Si O Si O O Si Si Si O O O O Si O O Si O O O Si O O O Si O Si O O O O O O O Si Si O O O O O O O Si Si Si O Si O O Si O O Hf Hf Hf Hf Hf O O O Hf Hf O Hf Hf O O O O O O Hf O O O O O O Hf Hf O Hf O O O O O O Hf O O O Hf O Hf O Hf Hf O O O O O Hf O Hf O O O O O Hf Hf O Hf Hf O O O O O O O O O O Lu O O P Lu O O Lu O O O O P P O O O Lu O O P O", "tags": "111100101001000000000101111000010101001010100010101100110001111111110011222122222111221121121212111112121112121222121121221212121221122121112122111111111111111111111111", "positions_angstrom": [[7.715, 5.052, 9.1], [3.819, 9.273, 11.823], [6.86, 8.561, 14.352], [1.894, 1.056, 12.636], [0.617, 8.298, 5.884], [5.634, 7.336, 8.565], [4.734, 2.676, 11.33], [6.863, 6.361, 9.014], [0.64, 0.266, 11.963], [8.092, 10.269, 7.961], [0.619, 5.64, 6.02], [4.88, 7.856, 9.877], [3.835, 1.949, 5.394], [0.667, 4.243, 6.85], [4.625, 6.351, 7.739], [8.202, 0.136, 6.366], [4.425, 3.103, 7.636], [7.179, 9.641, 5.554], [0.771, 4.534, 8.448], [8.822, 2.155, 8.595], [4.677, 1.736, 8.474], [8.689, 3.215, 11.264], [8.435, 2.931, 7.228], [2.305, 8.463, 9.869], [7.752, 8.957, 12.997], [2.993, 5.14, 11.363], [1.225, 0.237, 15.4], [1.352, 7.004, 6.48], [7.817, 1.752, 6.243], [5.42, 7.312, 5.393], [9.778, 3.491, 6.528], [10.06, 8.372, 9.709], [3.579, 0.453, 6.037], [5.577, 9.557, 14.252], [2.006, 3.444, 6.417], [3.573, 8.066, 10.842], [9.753, 10.49, 5.886], [1.272, 7.04, 8.114], [3.292, 6.702, 11.721], [5.799, 8.831, 5.959], [0.48, 9.833, 16.513], [2.869, 7.014, 5.932], [4.67, 1.71, 12.571], [7.788, 0.97, 9.009], [6.238, 1.427, 8.798], [0.658, 9.84, 6.382], [9.141, 5.784, 9.348], [2.009, 0.063, 5.827], [0.748, 6.234, 10.531], [0.725, 9.852, 7.991], [8.085, 0.685, 10.583], [10.104, 1.518, 12.154], [3.978, 0.544, 7.615], [3.627, 3.347, 6.24], [9.243, 8.332, 12.878], [0.902, 0.046, 10.404], [5.976, 8.555, 7.552], [4.214, 4.76, 5.641], [7.401, 4.099, 7.751], [1.785, 4.348, 12.107], [2.005, 9.802, 14.371], [4.089, 2.024, 9.97], [9.805, 6.908, 10.333], [1.479, 5.777, 9.168], [8.506, 1.657, 11.835], [4.276, 4.197, 11.62], [0.93, 9.233, 9.462], [9.119, 7.128, 11.764], [4.566, 9.791, 5.476], [4.319, 6.324, 6.136], [7.336, 4.956, 12.403], [2.883, 5.23, 9.71], [6.724, 4.349, 22.95], [9.311, 2.596, 24.049], [4.061, 9.598, 24.042], [10.14, 2.544, 20.241], [9.313, 9.595, 24.046], [8.164, 0.849, 24.474], [5.315, 6.097, 22.466], [2.593, 6.098, 22.661], [1.477, 4.349, 22.953], [4.76, 5.718, 20.533], [4.286, 4.583, 16.633], [10.23, 6.037, 20.442], [9.31, 6.094, 24.048], [5.355, 4.351, 24.425], [5.832, 2.981, 19.178], [9.112, 4.331, 20.606], [0.104, 7.851, 24.415], [3.859, 4.235, 21.402], [2.434, 3.214, 14.711], [1.477, 7.849, 22.945], [9.561, 7.587, 14.263], [8.163, 4.349, 24.477], [8.981, 5.674, 18.474], [0.104, 4.344, 24.423], [8.906, 9.306, 18.425], [3.211, 9.658, 18.383], [1.085, 2.968, 13.356], [1.798, 0.598, 18.304], [1.187, 4.138, 20.65], [6.726, 7.844, 22.947], [-0.054, 1.611, 18.111], [2.59, 2.601, 22.665], [1.138, 7.656, 20.806], [2.353, 0.976, 16.329], [8.159, 4.175, 16.038], [0.066, 2.591, 22.467], [3.536, 2.69, 16.215], [7.845, 6.095, 22.655], [3.934, 7.49, 20.313], [5.311, 2.607, 22.466], [6.727, 0.849, 22.947], [2.59, 9.599, 22.654], [2.53, 7.983, 19.07], [5.353, 0.85, 24.414], [8.392, 0.734, 18.311], [2.932, 3.006, 20.132], [8.164, 7.841, 24.474], [6.596, 4.846, 20.832], [7.84, 2.6, 22.66], [2.914, 7.852, 24.472], [1.516, 1.476, 20.356], [4.061, 2.6, 24.051], [8.949, 7.512, 20.604], [1.475, 0.848, 22.947], [0.926, 9.436, 19.149], [2.914, 0.847, 24.473], [0.234, 4.221, 17.323], [0.063, 9.6, 22.461], [5.355, 7.849, 24.418], [9.916, 9.219, 20.356], [9.634, 2.906, 16.084], [2.913, 4.352, 24.482], [4.062, 6.099, 24.051], [7.447, 4.358, 19.164], [5.313, 9.594, 22.458], [6.306, 0.652, 18.506], [7.668, 9.378, 15.562], [8.448, 2.7, 18.928], [0.07, 6.094, 22.468], [9.988, 6.422, 16.332], [0.104, 0.844, 24.421], [7.837, 9.596, 22.665], [0.767, 6.39, 18.532], [9.294, 0.669, 20.365], [9.386, 8.508, 16.372], [0.267, 1.453, 14.883], [6.33, 3.002, 10.988], [7.412, 4.107, 11.166], [8.425, 5.54, 14.384], [3.447, 4.898, 19.019], [-0.121, 9.443, 12.522], [3.82, 10.492, 13.414], [5.653, 5.697, 18.471], [4.273, 1.328, 20.088], [4.973, 1.677, 15.481], [2.845, 2.47, 18.19], [10.267, 5.644, 17.588], [5.733, 1.503, 19.674], [7.688, 1.561, 13.174], [10.046, 3.878, 14.275], [6.861, 6.996, 14.658], [6.802, 0.863, 14.923], [6.651, 1.12, 20.832], [8.308, 1.377, 16.412], [4.226, 5.528, 17.803], [3.535, 6.855, 17.541]]}, "run_times": ["melt and quench of 2 cells with the learned potential PET-MAD, 64 runs (168 atoms): 2,691 to 5,800 s each on 4 vCPUs (AMD EPYC, Intel Xeon).", "r²SCAN relaxation, 128 runs (168 atoms): 142 to 1,393 s each on 16 vCPUs (AMD EPYC, Intel Xeon).", "HSE06 single point, 4 runs (168 atoms): 432 to 876 s each on 16 vCPUs (AMD EPYC, Intel Xeon)."]}